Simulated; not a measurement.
{"formula": "C15H17F2NO2", "space_group": "P2_1", "property": "effective masses", "method": {"name": "r²SCAN+rVV10 without spin–orbit coupling or phonons, as the bare bands' conductivity masses, averaged over each edge's carriers at 300 K", "program": "The DFT code and BoltzTraP2 26.3.1"}, "notes": ["A carrier's mass is the harmonic mean over directions.", "The distance to the next band is the least at one k-point, among the states within 0.1 eV of the edge.", "A density-of-states mass gives the effective density of states at 300 K, and can lie under the conductivity mass where a band isn't parabolic.", "Values are capped at 50 mₑ. A heavier mass is only rough, and the interpolation's noise can make it far too light.", "Coordinates of k are in the reciprocal axes of the conventional cell.", "The remaining notes are on the crystal's structure and ground state.", "In a crystal of molecules, the gap in r²SCAN+rVV10 was typically 35 to 45% narrower than by G₀W₀ in our tests."], "values": {"electron_mass_mₑ": 12, "electron_masses_by_direction_mₑ": {"along b": 5.4, "along a": 15, "normal to the ab plane": "over 50"}, "electron_density_of_states_mass_mₑ": 7.9, "effective_density_of_conduction_states_at_300_K_per_cm3": 5.5e+20, "conduction_bottom_at": "zone-boundary point k = (0.5, 0, −0.5)", "distance_to_the_next_conduction_band_eV": 0.04, "hole_mass_mₑ": 9.2, "hole_masses_by_direction_mₑ": {"along b": 3.5, "at 2° from [10−1]": 30, "at 21° from [101]": "over 50"}, "hole_density_of_states_mass_mₑ": 8.1, "effective_density_of_valence_states_at_300_K_per_cm3": 5.7e+20, "valence_top_at": "zone-boundary point k = (0.5, 0, −0.5)", "distance_to_the_next_valence_band_eV": 0.04}, "structure": {"cell": {"a": 7.509, "b": 7.497, "c": 11.363, "beta": 93.56}, "sites": [["C", "2a", 0.0175, -0.0132, 0.1323], ["C", "2a", 0.0372, 0.2973, 0.2063], ["C", "2a", 0.0953, 0.4406, 0.7863], ["C", "2a", 0.0997, 0.1627, 0.133], ["C", "2a", 0.1144, 0.4658, 0.2068], ["C", "2a", 0.1286, 0.7639, 0.7271], ["C", "2a", 0.1365, 0.5661, 0.6886], ["C", "2a", 0.239, 0.2001, 0.0606], ["C", "2a", 0.2524, 0.5, 0.1348], ["C", "2a", 0.2761, 0.4403, 0.5182], ["C", "2a", 0.2895, 0.8168, 0.8088], ["C", "2a", 0.3126, 0.3686, 0.0614], ["C", "2a", 0.3834, 0.9568, 0.364], ["C", "2a", 0.4465, 0.4448, 0.701], ["C", "2a", 0.4465, 0.4485, 0.4541], ["H", "2a", 0.0278, 0.5527, 0.6194], ["H", "2a", 0.0538, 0.8929, 0.0651], ["H", "2a", 0.0671, 0.5707, 0.2626], ["H", "2a", 0.1522, 0.3075, 0.7865], ["H", "2a", 0.1692, 0.505, 0.4647], ["H", "2a", 0.2241, 0.8506, 0.5806], ["H", "2a", 0.2358, 0.2996, 0.5299], ["H", "2a", 0.2801, 0.9589, 0.8284], ["H", "2a", 0.2953, 0.7418, 0.8914], ["H", "2a", 0.2901, 0.0988, 0.0037], ["H", "2a", 0.2751, 0.8856, 0.3158], ["H", "2a", 0.3445, 0.097, 0.374], ["H", "2a", 0.4125, 0.794, 0.7649], ["H", "2a", 0.418, 0.3024, 0.7162], ["H", "2a", 0.4336, 0.3698, 0.3733], ["H", "2a", 0.4671, 0.5082, 0.7871], ["H", "2a", 0.4756, 0.5874, 0.4328], ["O", "2a", 0.1199, 0.8744, 0.6257], ["O", "2a", 0.4057, 0.8743, 0.477], ["N", "2a", 0.3024, 0.5321, 0.6309], ["F", "2a", 0.3298, 0.6616, 0.1341], ["F", "2a", 0.4429, 0.4087, 0.9901]], "relaxed_in": "r²SCAN+rVV10", "starting_structure": "a measured one from the Crystallography Open Database"}, "ground_state": {"method": "r²SCAN+rVV10", "program": "dft", "energy_above_hull_meV_per_atom": 253, "magnetic_order": "none"}, "notes_on_the_results": {"notes": ["Electrons, whose edge lies at the zone-boundary point k = (0.5, 0, −0.5): 5.40 mₑ along b, 15.2 along a and 290 normal to the ab plane, with a harmonic mean of 11.8. Their density-of-states mass, with all bands and valleys, is 7.85 mₑ. At the edge's own wavevector, the next band lies 0.24 eV higher. Among the states within 0.1 eV of the edge, that vertical distance falls to about 0.04 eV.", "Holes, whose edge lies at the zone-boundary point k = (0.5, 0, −0.5): 3.50 mₑ along b, 29.7 at 2° from [10−1] and 200 at 21° from [101], with a harmonic mean of 9.25. Their density-of-states mass, with all bands and valleys, is 8.06 mₑ. At the edge's own wavevector, the next band lies 0.13 eV lower. Among the states within 0.1 eV of the edge, that vertical distance falls to about 0.04 eV.", "The remaining notes are on the crystal's structure and ground state.", "Its volume ends 7% smaller than in the measured structure from which it began. The calculation leaves out thermal and zero-point expansion."], "on_the_method": {"known_error": "We have no test on crystals of molecules or on bands as narrow as its electrons' and holes', whose masses depend strongly on the functional, and whose real carriers often hop as small polarons."}}, "run_times": {"this_property": ["r²SCAN+rVV10 single point with band energies, 4 runs (74 atoms, 18 k-points): from 19 s (bands at 32 k-points) to 2.9 min (bands at 320 k-points) on 16 vCPUs, summing to 7.5 min.", "BoltzTraP2, band interpolation and Boltzmann transport (74 atoms, 4 bands, 162 irreducible k-points): 2 s on 4 vCPUs (Intel Xeon).", "Together these used 2.0 vCPU-hours."]}}